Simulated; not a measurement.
{"formula": "CsKSnI4", "space_group": "I4mm", "property": "Mössbauer parameters", "of": {"nucleus": "119Sn"}, "method": {"name": "r²SCAN+rVV10", "program": "dft", "known_error": "In our tests its isomer shifts missed 27 measured ones by 0.12 mm/s on average, and its splittings were typically a quarter off, and too large for tin(II)."}, "notes": ["The parameters are for atoms at rest. Velocities are for the γ ray of 23.87 keV. The splitting has the sign of eQVzz, for the excited level's tabulated quadrupole moment Q of −132 mb (Stone, IAEA, INDC(NDS)-0833, 2021).", "The isomer shift is against CaSnO₃ or SnO₂, from the density at the nucleus by a straight line that is fitted to the measured shifts of 27 sites. How well it ranks similar crystals hasn't been tested.", "Spin–orbit coupling is left out, which can move the gradients at and beside Sn and I. In our tests it moved some heavy elements' by next to nothing, and Bi's in Bi₂Se₃ by over half.", "The remaining notes are on the crystal's structure and ground state.", "With spin–orbit coupling a gap in r²SCAN+rVV10 is usually too narrow, so it needn't be nearer the real one than the gap without."], "caution": "The crystal's structure or ground state is in some doubt; see the notes after the results.", "structure": {"cell": {"a": 6.089, "c": 18.473}, "sites": [["Cs", "2a", 0, 0, 0], ["K", "2a", 0, 0, 0.272], ["Sn", "2a", 0, 0, 0.6356], ["I", "2a", 0, 0, 0.4614], ["I", "2a", 0, 0, 0.8019], ["I", "4b", 0, 0.5, 0.1417]], "relaxed_in": "r²SCAN+rVV10", "starting_structure": "a calculated one from the Alexandria database"}, "values": {"sites": {"Sn": {"isomer_shift_mm_per_s": 3.84, "quadrupole_splitting_mm_per_s": -0.05, "Vzz_1e21_V_per_m2": 0.57, "asymmetry": 0, "Vzz_axis": "along c (towards a neighbouring I)"}}}, "ground_state": {"method": "r²SCAN+rVV10", "program": "dft", "energy_above_hull_meV_per_atom": 75, "magnetic_order": "none"}, "notes_on_the_results": {"notes": ["By Löwdin's projections, Sn's valence shell holds 1.90 s and 1.79 p electrons, of which the p orbital along the axis of Vzz holds 0.60 electrons, and the two across it 0.60 each on average. These counts move charge from anions to cations, so they compare only between sites with like neighbours, and to about 0.03 electron. In our tests an imbalance of under 0.2 electron followed the gradient poorly. In a few test crystals an s electron was worth about +3.6 mm/s of shift, and a p electron −0.4.", "The remaining notes are on the crystal's structure and ground state.", "At its size, the gap in r²SCAN+rVV10 is typically 20 to 40% too narrow, by our tests, and can be under half the real one."]}, "run_times": {"this_property": ["r²SCAN+rVV10 single point with electric field gradients (7 atoms, 147 k-points): 31 s on 4 vCPUs (Intel Xeon).", "r²SCAN+rVV10 single point (7 atoms, 147 k-points): 35 s on 4 vCPUs (Intel Xeon).", "Together these used 4.4 vCPU-minutes."]}}